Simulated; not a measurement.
{"formula": "CsTmCoS3", "space_group": "Cmcm", "property": "orbital make-up of the electronic states", "method": {"name": "r²SCAN+rVV10, with Löwdin's projections of the states", "program": "our DFT code", "known_error": "In our tests on 61 crystals, our DFT code and VASP agreed within 0.05 eV on a centre and 1 point on a share nine times in ten, but another choice of orbitals often changes a share by 10 to 60% of itself, and typically moves a centre by 0.1 eV, or by 0.3 for an early metal's d and 0.7 for a metal's p."}, "notes": ["Our DFT code projects the states on free atoms' orbitals, made orthogonal by Löwdin's method, and our own script averages over energy, so counts and shares are approximate.", "A shell's centre is the mean energy of the middle 80% of its filled states, over all its element's atoms, and its marks are the means around their 10% and 90% points. Its count includes its share of the bonds, so a formally empty shell has one too.", "Energies are from the valence-band top, and states are counted down to −12 eV, or −17 for Cs 5p, Tm 5d and S 3p. A shell may have gaps between its marks, so its centre is a mean and needn't be a level. Weight in a distant band can pull a mark far out, and the centre too.", "The shares of the highest filled and the lowest empty state are means over any states that are degenerate with them. Those within 0.3 eV can differ, since a flatter band nearby can outweigh that state.", "The rest of the states lies in shells that aren't named, such as most elements' outer s, or in no orbital, as between the atoms. Most metals' empty p shells aren't projected on, so their neighbours' counts and shares take in part of that weight.", "The empty d shell of Cs isn't projected on, so the other atoms' shares take in part of that weight.", "The d shell of Tm is wide enough to take in part of the neighbours' states, so its weight in the filled states can be too high.", "These states are calculated without spin–orbit coupling, which would split Cs 5p.", "The remaining notes are on the crystal's structure and ground state.", "Tm is calculated as trivalent, with its 4f electrons held in the core, so their moment and levels are left out. Its PAW file is pslibrary's, regenerated with an added f projector that was set by agreement with VASP.", "Tm's empty 4f level may really lie below the conduction band, and narrow the gap.", "Without a U, the gap in r²SCAN+rVV10 of a compound with moments on an open d shell can be several times too narrow.", "r²SCAN+rVV10 can choose the wrong magnetic order, or give one to a crystal that really has none."], "values": {"filled_shells": {"Cs 5p": {"electrons_per_atom": 6.0, "centre_eV": -8.1, "lower_mark_eV": -8.6, "upper_mark_eV": -7.6}, "Tm 5d": {"electrons_per_atom": 1.9, "centre_eV": null, "lower_mark_eV": null, "upper_mark_eV": -1.2}, "Co 3d": {"electrons_per_atom": 7.4, "centre_eV": -2.48, "lower_mark_eV": -4.3, "upper_mark_eV": -0.4}, "S 3p": {"electrons_per_atom": 4.9, "centre_eV": -2.53, "lower_mark_eV": -4.4, "upper_mark_eV": -0.8}}, "shares_within_0.3_eV_of_the_valence_band_top_percent": {"Co 3d": 52, "S 3p": 43, "Tm 5d": 2, "the rest": 2}, "shares_within_0.3_eV_of_the_conduction_band_bottom_percent": {"Co 3d": 62, "S 3p": 17, "Tm 5d": 15, "the rest": 6}, "shares_of_the_highest_filled_state_percent": {"Co 3d": 50, "S 3p": 49, "the rest": 1}, "shares_of_the_lowest_empty_state_percent": {"Co 3d": 60, "Tm 5d": 21, "S 3p": 15, "the rest": 4}}, "structure": {"cell": {"a": 3.904, "b": 15.266, "c": 10.306}, "sites": [["Cs", "4c", 0, 0.2615, 0.25], ["Tm", "4a", 0, 0, 0], ["Co", "4c", 0, 0.5359, 0.25], ["S", "4c", 0, 0.951, 0.25], ["S", "8f", 0, 0.3862, 0.562]], "relaxed_in": "r²SCAN+rVV10", "starting_structure": "a calculated one from the Materials Project"}, "ground_state": {"method": "r²SCAN+rVV10", "program": "our DFT code", "energy_above_hull_meV_per_atom": 0, "magnetic_order_without_4f_moments": "antiferromagnetic"}, "notes_on_the_results": {"notes": ["Part of Tm 5d lies far down, among the s bands, which pull its lower mark down to −12.3 eV, and can pull its centre too, which comes out at −4.05 eV, so neither is given as a value.", "The highest energy at which Cs 5p holds most of the states is −7.57 eV, and the next band begins 2.40 eV above that."]}, "run_times": {"this_property": ["Our DFT code, r²SCAN+rVV10 single point with density of states (24 atoms, 48 k-points, 384-point k-mesh for the density of states, spin-polarised): 2.3 min on 16 vCPUs (AMD EPYC)."]}}